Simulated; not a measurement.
{"property": "core-level binding energies and their shifts (XPS)", "surface": "bare Mo(110)", "species": "H2S (hydrogen sulfide), after a reaction on the surface. It is split into S (bonded to the surface's Mo) and 2 × H (bonded to the surface's Mo). Within the adsorbate 2 S–H bonds opened.", "structure_from": "r²SCAN+rVV10 in our DFT code relaxed it, after a search with a learned potential. That search was for the whole adsorbate and met this product on the way, so other products may lie lower, and the barrier to it wasn't calculated. In that functional it lies at -4.90 eV from the clean slab and the free adsorbate.", "series": ["Core levels of the products of the adsorption of the hydrides of Si, P, S and Cl on bare Mo(110), changing the element", "Core levels of the products of the adsorption of the hydrides of group 16 on bare Mo(110), changing the element", "Core levels of the products of the adsorption of H2S and the thiols, RSH, on bare Mo(110), changing the group R", "Core levels of the products of the adsorption of H2S on the close-packed faces of bare metals, changing the metal", "Core levels of the products of the adsorption of H2S on the metals, nitrides and oxides that meet in selective deposition, changing the surface"], "slab": "The slab was cut from the bulk crystal, with 4 atomic layers. The lowest 2 are held at the bulk's places. Here its cell has 64 Mo, S and 2 H in all, on 1.12 nm², which makes 0.89 of the added species per nm².", "definition": "A binding energy is the energy that takes one electron out of that atom's core shell, with the other electrons relaxed and the nuclei held, as in the main line of an X-ray photoelectron spectrum (XPS). It counts from the Fermi level. For a shift from a gas, the clean face's work function is added. A shift is this line less the other, so that a positive one is a higher binding energy. Its initial-state part is the change in the depth of the shell's Kohn–Sham level without a hole, and its final-state part is the rest, which is negative where the hole is better screened. Satellites, multiplets and vibrations are left out.", "method": "Plane-wave PAW DFT in VASP 6.6.1, in r²SCAN, RPBE and PBEsol, all on that one structure, with a cutoff of 450 eV, real-space projectors, Gaussian smearing of 0.15 eV, a Γ-centred 3×3 mesh, and the Coulomb kernel cut off across the vacuum. The PAW files are Mo_sv, S_GW and H. Each energy is the difference of two self-consistent total energies, with and without the hole (ΔSCF). The hole is spherical and has no spin, and the rest of the core is frozen. The runs have no spin. The electron goes to the Fermi level. Our own classical correction, for a charge and its mirror image with the calculated dipole, takes out the repulsion of the hole's periodic images. Charges are Bader's, from critic2, and count the hole's own. They're only a rough guide to a shift, since a hole makes its atom's basin swell, and the border between two atoms of one element moves easily. So a species' gain of Bader electrons overstates what the hole draws from the slab, most of all where its atom is bonded to the surface. A bond here is a distance within about 0.4 Å of the sum of two covalent radii.", "scale": "The calculation gives only differences, so each functional is made to match one measured line of each element, which no shift depends on: S 2p3/2 at 170.2 eV in H2S gas (as given by Jolly, 1980); Mo 3d5/2 at 227.9 eV from the Fermi level in molybdenum (as given by the X-Ray Data Booklet).", "known_errors": "Our lab check was on faces of metals, clean and with atoms or small molecules. r²SCAN missed 19 measured shifts of the substrate's own top atoms by 0.07 eV on average, or 20% of their mean size (RPBE by 0.06 eV and PBEsol by 0.06 eV), and by 0.1 at most, and had the right sign in 15 of the 15 of 0.2 eV or more. It missed 34 binding energies by 0.20 eV on average, or 0.05% (RPBE by 0.26 eV and PBEsol by 0.27 eV), and by 0.7 at most. In a change of those from one species or surface to another it missed by 0.29 eV, or 23% of the changes' mean size. That met our own marks. On the molecules by which we chose the PAW files, r²SCAN's shifts differed on average from those of all-electron PySCF, whose whole core relaxes, by 0.29 eV for S (6%; 6 molecules; 0.05 eV in the final-state part alone) and 0.17 eV for Mo (3%; 4 molecules; 0.04 eV in the final-state part alone). In tests on Al, Cu or Ru, a line moved by 0.02 eV on average and 0.07 at most with the holes twice as far apart, at the same coverage (6 holes, in PBEsol); by 0.01 eV on average and 0.02 at most with a finer k-mesh (6 holes, in PBEsol); by 0.04 eV on average and 0.14 at most with a cutoff of 600 eV and exact projectors (6 holes, in r²SCAN). At the top of a tall species the holes' distance moved one by 0.11 eV. No thicker slab of a metal was tested. No shift of a surface species from a free molecule was checked against measurements, and such a one also has the error of the face's vacuum level. The lines are for this coverage, and include the field of the species in the other cells. In three PBEsol tests outside metals, a quarter of the coverage moved a line by 0.14 to 0.37 eV, or 14 to 27% of the species' change to the vacuum level. A line also depends on its structure: bonds 0.02 Å shorter moved one molecule's Hf 4f by 0.22 eV.", "substrate": {"about": "Its own lines are of a hole in a supercell of 64 atoms of the bulk crystal, at the slab's calculated lattice. The scales' crystals have lattices of their own, so even a pure metal's line can differ a little from the one that sets its scale.", "binding_energy_eV": {"Mo 3d5/2": {"r²SCAN": 227.9, "RPBE": 227.9, "PBEsol": 227.9}}, "clean_face's_work_function_eV": {"r²SCAN": 4.63, "RPBE": 4.45, "PBEsol": 4.74}, "work_function_with_the_species_in_r²SCAN_eV": 4.69}, "lines": [{"line": "S 2p3/2", "atom": "S1", "which_is": "S, bonded to 4 Mo of the surface", "atoms_like_it_with_itself": 1, "bond_lengths_ang": {"surface Mo": [2.39, 2.39, 2.72, 2.75]}, "height_over_the_clean_face's_outermost_heavy_atom_ang": 1.7, "binding_energy_eV": {"r²SCAN": 161.61, "RPBE": 161.71, "PBEsol": 161.81}, "shifts": [{"from": "free H2S's S bonded to 2 H", "eV": {"r²SCAN": -3.96, "RPBE": -4.05, "PBEsol": -3.65}, "initial-state_part_in_r²SCAN_eV": 0.51, "final-state_part_in_r²SCAN_eV": -4.47}], "in_r²SCAN": {"bader_charge_without_and_with_the_hole_e": [-0.88, -0.66], "species'_gain_of_bader_electrons_with_the_hole": 0.79, "correction_for_the_hole's_images_already_included_eV": 0.0}}, {"line": "Mo 3d5/2", "atom": "Mo2", "which_is": "surface Mo bonded to 2 H and 10 Mo, and to S of the species", "atoms_like_it_with_itself": 1, "bond_lengths_ang": {"H": [2.01, 2.01], "Mo": "2.75 to 3.18", "species S": [2.75]}, "height_over_the_clean_face's_outermost_heavy_atom_ang": 0.1, "binding_energy_eV": {"r²SCAN": 227.99, "RPBE": 227.96, "PBEsol": 227.95}, "shifts": [{"from": "the substrate's own line", "eV": {"r²SCAN": 0.09, "RPBE": 0.06, "PBEsol": 0.06}, "initial-state_part_in_r²SCAN_eV": 0.26, "final-state_part_in_r²SCAN_eV": -0.17}], "in_r²SCAN": {"bader_charge_without_and_with_the_hole_e": [0.42, -0.03], "correction_for_the_hole's_images_already_included_eV": 0.0}}, {"line": "Mo 3d5/2", "atom": "Mo3", "which_is": "surface Mo bonded to H and 10 Mo", "atoms_like_it_with_itself": 4, "bond_lengths_ang": {"H": [1.92], "Mo": "2.64 to 3.14"}, "height_over_the_clean_face's_outermost_heavy_atom_ang": 0.0, "binding_energy_eV": {"r²SCAN": 227.74, "RPBE": 227.73, "PBEsol": 227.72}, "shifts": [{"from": "the substrate's own line", "eV": {"r²SCAN": -0.15, "RPBE": -0.17, "PBEsol": -0.17}, "initial-state_part_in_r²SCAN_eV": -0.06, "final-state_part_in_r²SCAN_eV": -0.09}], "in_r²SCAN": {"bader_charge_without_and_with_the_hole_e": [0.13, -0.32], "correction_for_the_hole's_images_already_included_eV": 0.0}}, {"line": "Mo 3d5/2", "atom": "Mo4", "which_is": "surface Mo bonded to 10 Mo, and to S of the species", "atoms_like_it_with_itself": 3, "bond_lengths_ang": {"Mo": "2.66 to 3.30", "species S": [2.39]}, "height_over_the_clean_face's_outermost_heavy_atom_ang": 0.0, "binding_energy_eV": {"r²SCAN": 227.82, "RPBE": 227.79, "PBEsol": 227.79}, "shifts": [{"from": "the substrate's own line", "eV": {"r²SCAN": -0.07, "RPBE": -0.1, "PBEsol": -0.11}, "initial-state_part_in_r²SCAN_eV": 0.03, "final-state_part_in_r²SCAN_eV": -0.1}], "in_r²SCAN": {"bader_charge_without_and_with_the_hole_e": [0.18, -0.27], "correction_for_the_hole's_images_already_included_eV": 0.0}}], "agreement_of_the_functionals": {"shifts_whose_sign_they_agree_on": 2, "shifts_whose_sign_they_disagree_on": 0, "other_shifts_within_0.1_eV_of_zero_in_one_or_more": 2, "their_mean_span": "0.12 eV, or 11% of the shifts' mean size"}, "clean_face's_top_atoms'_binding_energies_in_r²SCAN_eV": ["Mo bonded to 10 Mo, 0.0 Å deep: 227.71", "Mo bonded to 14 Mo, 2.1 Å deep: 228.03"], "structure": {"about": "In Å, with z along the outward normal. The atoms with lines are numbered, and the rest of the species and the slab's nearest atoms follow.", "cell_ang": [[10.891, 0.0, 0.0], [-3.63, 10.268, 0.0], [0.0, 0.0, 19.0]], "atoms": ["S1 0.00 0.00 0.00", "Mo2 1.82 -1.29 -1.61", "Mo3 -0.85 6.38 -1.73", "Mo4 0.97 1.33 -1.73", "H -2.13 7.27 -0.60", "H 3.33 -0.42 -0.60", "Mo -0.93 -1.36 -1.73", "Mo 0.04 7.68 -3.86", "Mo -1.77 5.10 -3.87", "Mo 1.88 2.56 -3.91", "Mo 0.04 3.84 -1.74", "Mo 3.66 1.26 -1.73", "Mo 0.04 -0.03 -3.87", "Mo 1.86 6.39 -1.74", "Mo -1.77 1.25 -1.65", "Mo 0.94 -2.60 -3.86", "Mo 2.76 -0.02 -3.86", "Mo -3.60 6.40 -1.73", "Mo 4.59 -1.32 -1.73", "Mo -0.85 2.53 -3.86", "Mo 2.77 3.81 -1.75", "Mo 0.96 5.11 -3.88", "Mo -2.64 3.80 -1.74"]}, "run_times": ["the ground state of a slab in VASP, in PBEsol and then RPBE and then r²SCAN (67 atoms): 1,583 s on 16 vCPUs (Intel Xeon).", "a core hole of a slab in VASP, in PBEsol and then RPBE and then r²SCAN, 4 runs (67 atoms): 1,837 to 3,021 s each on 16 vCPUs (AMD EPYC, Intel Xeon)."]}